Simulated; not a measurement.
{"formula": "PbO", "space_group": "Cmcm", "property": "refractive index and optical absorption", "method": {"name": "r²SCAN+rVV10 by independent particles, moved to HSE06's gap, without excitons, local fields, phonons or spin–orbit coupling", "program": "dft", "known_error": "In our tests on 54 crystals with direct gaps over 1.2 eV, it missed the refractive index measured below the gap by 3% on average, while Abbe numbers were about a quarter too high, and absorption near the edge was often only half the measured."}, "notes": ["Local fields would lower the index and the absorption most for light polarised perpendicular to its layers. In our tests on four layered semiconductors, that index less the one within the layers was 0.2 to 0.6 too high, so a large birefringence may be half the real one, and a small one many times too small or of the wrong sign. If p, d or f levels of Pb form a band edge, spin–orbit coupling mixes them, which can brighten a weak or forbidden transition, though not one that parity forbids, and can shrink the spread between polarisations.", "The onsets share the error of HSE06's gap. In our tests on 150 semiconductors to which it gave 1 to 4 eV, HSE06 missed the measured gap by 0.3 eV on average, and was up to about 1 eV too narrow in ionic ones.", "Coordinates of k are in the reciprocal axes of the conventional cell.", "The remaining notes are on the crystal's structure and ground state.", "The gap in r²SCAN+rVV10 is typically 20 to 30% too narrow, by our tests.", "With spin–orbit coupling a gap in r²SCAN+rVV10 is usually too narrow, so it needn't be nearer the real one than the gap without."], "caution": "Some of these results are doubtful; see the notes after them.", "structure": {"cell": {"a": 3.471, "b": 12.591, "c": 3.497}, "sites": [["Pb", "4c", 0, 0.14, 0.25], ["O", "4c", 0, 0.3162, 0.25]], "relaxed_in": "r²SCAN+rVV10", "starting_structure": "a calculated one from the Open Quantum Materials Database"}, "values": {"refractive_index_at_long_wavelengths": 2.57, "electronic_permittivity": 6.62, "refractive_index_at_589_nm": 2.81, "refractive_index_at_589_nm_by_polarisation": {"along a": 2.87, "along b": 2.65, "along c": 2.92}, "birefringence_at_long_wavelengths": 0.16, "birefringence_at_589_nm": 0.269, "abbe_number": null, "onset_of_direct_absorption_at_1_per_μm_eV": 2.38, "onset_above_band_gap_eV": 0.26, "onset_of_direct_absorption_at_10_per_μm_eV": 3.13, "direct_absorption_at_589_nm_per_μm": 0, "efficiency_of_an_ideal_solar_cell_0.5_μm_thick_by_direct_absorption_percent": 12.5}, "measured": ["Measured on PbO (phase not stated): refractive index 2.61.", "Measured on PbO (litharge, P4/nmm): refractive index 2.665 (at 589 nm, in the basal plane).", "Measured on PbO (P4/nmm): refractive index 2.535 (at 671 nm, along c).", "Measured on PbO (phase not stated): refractive index 2.51 (at 590 nm).", "Measured on PbO (litharge, P4/nmm): refractive index 2.535 (at 589 nm, along c).", "Measured on PbO (phase not stated): refractive index 2.61 (single crystal, median index).", "Measured on PbO (tetragonal (litharge)): refractive index 2.665 (single crystal, at 670.8 nm, in the basal plane, 298 K).", "Measured on PbO (litharge, P4/nmm): refractive index 2.535 (at 671 nm, along c, lithium line).", "Measured on PbO (massicot, Pbcm): size of the birefringence 0.2.", "Measured on PbO (massicot, Pbcm): size of the birefringence 0.2 (at 671 nm, greatest minus least index, Li light)."], "ground_state": {"method": "r²SCAN+rVV10", "program": "dft", "energy_above_hull_meV_per_atom": 53, "magnetic_order": "none"}, "notes_on_the_results": {"notes": ["Every transition is moved up by 0.44 eV, which makes the least direct gap 2.32 eV, as in HSE06. The band gap in HSE06 is 2.12 eV, and without phonons nothing is absorbed between the two.", "The transition across r²SCAN+rVV10's least direct gap, at a point near k = (0.47, 0.01, 0), is weak: its Kane energy 2|p|²/m is 0.01 eV, as a mean over polarisations (0.00 along a, 0.04 along b and 0.00 along c). The first transition at that point whose mean Kane energy is 1 eV or more lies 0.92 eV higher.", "Some polarisation reaches 1 per μm at 2.35 eV, and at 2.83 eV all of them do, a spread of 0.48 eV. By axis, it is first reached at 2.35 eV along a, 2.83 eV along b and 2.43 eV along c.", "Up to 9 eV, the mean ε₂, smoothed by 0.1 eV, has peaks of 11 at 4.1 eV and 7.6 at 7.1 eV.", "The mean index rises by 0.2442 from 656 to 486 nm, for an Abbe number of 7.4, which doesn't count, since the crystal absorbs at or near those wavelengths.", "Sunlight (AM1.5G) offers 12.0 mA/cm² above the band gap of 2.12 eV, of which a film 500 nm thick on a mirror, with no reflection at its front, absorbs 7.5 by direct transitions. With only the radiative loss of a perfect absorber with that gap, a film's efficiency would be 12.5%.", "Spin–orbit coupling, which is left out, narrows the least direct gap by 0.08 eV, and may move the onsets by as much.", "The remaining notes are on the crystal's structure and ground state.", "The crystal lies 53 meV per atom above another structure of this formula, a measured one (COD 9012701) in space group P4/nmm."]}, "run_times": {"this_property": ["HSE06 single point with band energies (4 atoms, 189 k-points, bands at 8 k-points): 7 s on 16 vCPUs (AMD EPYC).", "r²SCAN+rVV10 single point with independent-particle optics (4 atoms, 216 k-points, 108-point k-mesh for the optics, 36 bands, k·p interpolation between the k-points): 25 s on 4 vCPUs (AMD EPYC).", "r²SCAN+rVV10 single point with independent-particle optics (4 atoms, 216 k-points, 1 k-point for the optics, 8 empty bands): 7 s on 4 vCPUs (AMD EPYC).", "Together these used 4.0 vCPU-minutes."]}}